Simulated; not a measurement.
{"formula": "RbMnNpBr6", "space_group": "P-31c", "property": "refractive index and optical absorption", "method": {"name": "r²SCAN+U+rVV10 by independent particles, moved to HSE06's gap, without excitons, local fields, phonons or spin–orbit coupling", "program": "dft", "known_error": "We have no test on magnets, and in our tests on 54 other crystals with direct gaps over 1.2 eV, it missed the refractive index measured below the gap by 3% on average."}, "notes": ["Spin–orbit coupling, which is left out, splits a partly filled f shell, and may change the gap and this spectrum markedly.", "The onsets share the error of HSE06's gap. We have no test on such magnets, and in our tests on four magnetic dioxides of actinides HSE06 missed the measured gap by 0.3 eV on average.", "The remaining notes are on the crystal's structure and ground state.", "A partly filled 5f shell has several states in r²SCAN, and a calculation can end in one that is up to 0.1 eV per atom above the lowest, with another gap and another ranking of the magnetic orders.", "The ground state's moments on neptunium are the spins alone, without the orbital moments that spin–orbit coupling brings. The real moments on neptunium, and their order, may be quite different, or they may vanish.", "r²SCAN puts the filled 5f levels of neptunium too high and the empty ones too low, so the real gap may be much wider than r²SCAN's, as it was by 1.5 to 2 eV in our tests of three dioxides.", "r²SCAN+U+rVV10 can choose the wrong magnetic order, or give one to a crystal that really has none."], "caution": "Some of these results are doubtful; see the notes after them.", "values": {"refractive_index_at_long_wavelengths": 1.73, "electronic_permittivity": 2.99, "refractive_index_at_589_nm": 1.76, "refractive_index_at_589_nm_by_polarisation": {"across c": 1.77, "along c": 1.73}, "birefringence_at_long_wavelengths": 0.042, "birefringence_at_589_nm": 0.05, "abbe_number": 36, "onset_of_direct_absorption_at_1_per_μm_eV": 4.64, "onset_above_band_gap_eV": 0.88, "onset_of_direct_absorption_at_10_per_μm_eV": 4.91, "direct_absorption_at_589_nm_per_μm": 0, "efficiency_of_an_ideal_solar_cell_0.5_μm_thick_by_direct_absorption_percent": 0.1}, "structure": {"cell": {"a": 7.275, "c": 14.316}, "sites": [["Rb", "2b", 0, 0, 0], ["Mn", "2c", "1/3", "2/3", 0.25], ["Np", "2d", "2/3", "1/3", 0.25], ["Br", "12i", 0.0201, 0.384, 0.1377]], "relaxed_in": "r²SCAN+U+rVV10 (U = 1.7 eV on Mn)", "starting_structure": "a calculated one from the Alexandria database"}, "ground_state": {"method": "r²SCAN+U+rVV10", "program": "dft", "energy_above_hull_meV_per_atom": 61, "magnetic_order": "antiferromagnetic"}, "notes_on_the_results": {"notes": ["Every transition is moved up by 1.88 eV, which makes the least direct gap 3.83 eV, as in HSE06. The band gap in HSE06 is 3.77 eV, and without phonons nothing is absorbed between the two.", "The transition across r²SCAN+U+rVV10's least direct gap is forbidden or nearly so: its Kane energy 2|p|²/m is under 0.01 eV. No transition at that point up to 3.0 eV higher has a mean Kane energy of 1 eV.", "Direct absorption that is under 1 per μm, but can still matter in a thick piece, begins at the least direct gap of 3.83 eV.", "Some polarisation reaches 1 per μm at 3.84 eV, but from 4.00 to 4.62 eV none does, and only at 4.87 eV do they all. By axis, it is first reached at 3.94 eV across c and 4.87 eV along c. In between, the strongest absorption falls back to 0.00 per μm, at 4.38 eV.", "Up to 11 eV, the mean ε₂, smoothed by 0.1 eV, has peaks of 0.94 at 5.0 eV, 0.55 at 6.4 eV, 3.2 at 8.4 eV and 4.7 at 9.7 eV.", "In a magnet one shift for all transitions is crude, and those within an ion's own shell, which colour many such crystals, are missing. Its magnetic order, with its orbitals, has less symmetry than the given structure, and so adds to any difference between polarisations. Domains, or warmth, would average that part out. With Np, spin–orbit coupling could lower the edge by anything from almost nothing to about 1.2 eV, and no value from this spectrum is corrected for that. If p, d or f levels of Np form a band edge, spin–orbit coupling mixes them, which can brighten a weak or forbidden transition, though not one that parity forbids, and can shrink the spread between polarisations. r²SCAN+U+rVV10 misplaces the f levels of Np, so the transitions from or to them are unreliable.", "The order of its spins splits polarisations that the given structure makes alike, so the spread of the onsets is unsure, and the birefringence may owe something to that order.", "A weaker band lies below the main absorption, and the onset at 1 per μm may be either's.", "The remaining notes are on the crystal's structure and ground state.", "In its magnetic order, a distortion strains the crystal by up to 1.0% and shifts atoms by up to 0.05 Å, which is averaged out in the structure that is given."]}, "run_times": {"this_property": ["HSE06 single point with band energies, 2 runs (36 atoms, 4 k-points, bands at 6 k-points, spin-polarised): 15 min each on 32 vCPUs (AMD EPYC).", "PBEsol+U single point, with its SCF unconverged (36 atoms, 2 k-points, spin-polarised): 8.1 min on 4 vCPUs (AMD EPYC).", "PBEsol+U single point, 2 runs (36 atoms, 2 k-points, spin-polarised): 16 s to 2.9 min each on 4 vCPUs (AMD EPYC).", "PBEsol+U search for the lowest filling of the orbitals (36 atoms, 2 k-points, spin-polarised, light settings): 62 s on 4 vCPUs (AMD EPYC).", "r²SCAN+U+rVV10 single point with independent-particle optics (36 atoms, 36 k-points, 289 empty bands, k·p interpolation between the k-points, spin-polarised): 34 min on 32 vCPUs (AMD EPYC).", "r²SCAN+U+rVV10 single point with independent-particle optics (36 atoms, 36 k-points, 1 k-point for the optics, 142 empty bands, spin-polarised): 4.1 min on 16 vCPUs (AMD EPYC).", "Together these used 36 vCPU-hours."]}}